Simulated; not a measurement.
{"material": "amorphous Si₅₀K₃₀Na₂₀ oxide", "nominal_atomic_percent": {"K": 13.33, "Na": 8.89, "O": 55.56, "Si": 22.22}, "how_its_cells_were_made": "The learned potential PET-MAD-S 1.6 cooled 6 melts of about 99 atoms (starting temperature 3600 to 4200 K) at 80 to 92 K/ps, with its pressure corrected to DFT's, to 45% of their starting temperature, and then to 300 K in a few ps. VASP, in r²SCAN+rVV10 without spin, then relaxed each glass's atoms and volume at 0 K. Springs kept the hot anions from pairing. So fast a quench leaves more disorder than a real glass has, and the composition may really crystallise or unmix.", "cell": "Number 6 of 6. One cell's values scatter about the glass's.", "atoms_in_the_cell": {"K": 13, "Na": 9, "O": 55, "Si": 22}, "structure": {"method": "A learned potential's quench, last relaxed in r²SCAN+rVV10 by our DFT code.", "cubic_cell_side_angstrom": 11.575, "positions_angstrom": {"K": [[4.43, 0.84, 0.54], [4.31, 9.17, 2.1], [0.31, 11.27, 0.16], [10.36, 9.35, 6.71], [9.89, 8.45, 10.54], [10.58, 5.79, 8.49], [3.71, 1.35, 4.32], [6.79, 6.79, 11.14], [7.82, 2.48, 0.74], [4.02, 3.69, 6.83], [0.34, 2.45, 7.96], [9.01, 0.2, 9.73], [9.87, 8.5, 2.47]], "Na": [[4.88, 4.7, 3.34], [1.22, 4.69, 4.86], [10.13, 6.57, 5.61], [1.84, 7.02, 7.4], [4.26, 0.26, 8.25], [6.98, 6.28, 5.72], [6.45, 10.36, 10.19], [6.98, 8.22, 3.36], [11.08, 2.47, 2.63]], "O": [[8.67, 7.16, 7.21], [1.7, 2.97, 3.34], [0.09, 0.24, 3.58], [0.26, 8.07, 8.56], [9.87, 4.33, 3.67], [10.46, 3.88, 0.62], [8.28, 3.42, 5.55], [0.69, 9.32, 3.42], [5.76, 3.67, 11.56], [0.55, 7.61, 5.54], [8.75, 5.57, 1.58], [9.34, 10.45, 0.85], [0.5, 6.75, 3.12], [2.45, 11.15, 2.38], [5.65, 3.01, 4.87], [0.69, 4.17, 10.29], [6.59, 0.11, 8.09], [5.11, 9.96, 6.73], [2.78, 7.85, 3.92], [5.31, 7.03, 4.14], [7.14, 8.91, 1.21], [10.86, 1.9, 10.45], [3.94, 8.23, 11.16], [3.32, 5.41, 4.91], [7.73, 1.64, 3.68], [4.26, 10.72, 10.21], [7.7, 10.62, 3.02], [7.31, 4.22, 3.26], [7.71, 9.55, 6.83], [11.16, 10.54, 9.26], [3.56, 3.36, 1.41], [3.88, 8.57, 8.63], [3.77, 7.64, 6.28], [10.54, 2.18, 4.85], [11.07, 6.48, 0.75], [6.9, 11.56, 0.56], [4.14, 5.78, 0.47], [2.53, 1.06, 6.93], [2.31, 6.28, 10.21], [9.2, 5.74, 10.59], [3.32, 3.88, 10.37], [7.65, 8.65, 9.34], [0.03, 0.21, 6.25], [2.0, 7.36, 1.03], [1.08, 2.49, 0.78], [2.03, 4.7, 8.1], [10.75, 4.43, 6.2], [2.11, 10.85, 5.01], [9.36, 11.43, 4.89], [8.48, 6.58, 4.01], [6.09, 7.59, 7.45], [1.89, 9.52, 10.11], [1.62, 10.15, 7.55], [6.75, 11.47, 5.36], [1.49, 4.9, 1.52]], "Si": [[1.43, 10.79, 3.51], [9.87, 3.63, 5.19], [7.78, 10.4, 1.27], [11.54, 3.06, 11.24], [3.09, 6.89, 11.48], [2.1, 4.74, 9.66], [0.86, 6.36, 1.61], [1.66, 11.38, 6.5], [0.76, 9.55, 8.88], [7.14, 3.02, 4.41], [9.85, 5.4, 0.38], [7.63, 8.19, 7.82], [10.8, 0.6, 4.9], [4.29, 4.15, 0.11], [6.59, 10.74, 6.83], [3.5, 9.36, 10.01], [7.86, 0.1, 4.21], [4.73, 8.46, 7.26], [3.85, 6.91, 4.79], [1.98, 3.38, 1.85], [1.17, 7.9, 4.13], [8.59, 5.26, 3.16]]}}, "density": {"method": "The volume that VASP's r²SCAN+rVV10 gave after the learned potential's quench.", "known_error": "It was 4% from the measured density (root mean square) in 45 oxide glasses and dense films.", "g_per_cm3": 2.37}, "thermal_conductivity": {"method": "Calculated by the harmonic theory of Allen and Feldman, in r²SCAN+rVV10 without spin, by our plane-wave PAW DFT code. That relaxed the cell's atoms again at its volume, to 0.003 eV/Å, and found its force constants by perturbation theory, at 500 eV and Γ. They were interpolated to 4×4×4 wavevectors, with the long-ranged forces of the Born charges. A mode's diffusivity sums its couplings to the others by the heat flux, and we gave that sum's delta function a Gaussian's standard deviation of 1.1 meV, which is four spacings of the lower half of the modes. The modes have Bose–Einstein statistics, and the structure is frozen at every temperature. Anharmonicity, the long free paths of sound waves, any electrons' heat and a film's interfaces are left out.", "known_error": "It usually reads low, and it failed its check on films. For about 55 bulk oxide glasses at room temperature, it gave a median 0.8 of the measured value, and 0.65 to 1.1 for eight in ten. About a quarter of those were measured as diffusivities, which we multiplied by our own heat capacities. For 19 oxide and nitride films the median was 0.8 too, but that range was 0.5 to 1.6, and it predicted the changes between one laboratory's films no better than assuming none. In–Zn and In–Ga–Zn oxides read 0.45 to 0.75, and no oxide of Hf or Zr could be checked. Other temperatures are nearly unchecked, and the cold values can be much lower still, as Si₃N₄'s was at 100 K.", "at_300_k_w_per_m_k": 0.558, "along_x_y_and_z_at_300_k_w_per_m_k": [0.586, 0.531, 0.558], "by_temperature_w_per_m_k": {"100 K": 0.362, "150 K": 0.446, "200 K": 0.497, "250 K": 0.532, "300 K": 0.558, "400 K": 0.595, "500 K": 0.618, "600 K": 0.634}}, "dielectric_response": {"method": "Perturbation theory in r²SCAN+rVV10 by our DFT code, on a shifted 2×2×2 mesh, with the ions' part from the harmonic modes at Γ. One soft mode can dominate that part in a cell.", "known_error": "These weren't themselves checked against measurements. In 356 oxide cells both constants were a median 2% above those of a method in VASP, whose static constant erred by about 25% against measured oxides. That one was 1.6 to 1.8 times too high for five of nine films with much La or Zr, and only 0.4 to 0.6 of the four highest measured constants, those of Nb₂O₅, SrTa₂O₆, LaLuO₃ and a bismuth borate.", "electronic_dielectric_constant": 2.23, "static_dielectric_constant": 6.12, "mean_born_charges_e": {"K": 1.16, "Na": 1.04, "O": -1.6, "Si": 2.9}}, "run_times": ["r²SCAN+rVV10 relaxation, perturbation theory with a field and Allen–Feldman sums in our DFT code (99 atoms): 493 s on 16 vCPUs (AMD EPYC)."]}